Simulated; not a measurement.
{"formula": "Ba2Ti4O9F2", "space_group": "C2/m", "property": "point defect", "of": {"defect": "Ti vacancy", "site": ["Ti", "4i", 0.1665, 0, 0.2333]}, "method": {"name": "HSE06 supercell at one k-point, with the atoms held where r²SCAN left them after a search in PBEsol, and corrected for its size", "program": "VASP 6.6.1, with our DFT code for the band gap and the permittivities, and pydefect 0.10.1 for the correction"}, "notes": ["At a charge of −2 or above, the vacancy's holes can bond the anions around it in many ways. So further starting structures brought those anions together, or moved one towards the empty site. The most promising new structures, if any, were also relaxed in r²SCAN, and count where it finds them clearly lower. A still lower one isn't ruled out.", "Each charge's spin was chosen at a k-point that splits degenerate levels, and in PBEsol unless another came close there, so a higher one may be the true one. Only the nearest neighbours are listed, so longer bonds may be left out.", "The remaining notes are on the crystal's structure and ground state.", "The gap in r²SCAN is typically 20 to 30% too narrow, by our tests."], "caution": "Some of these results are doubtful; see the notes after them.", "structure": {"cell": {"a": 14.779, "b": 3.906, "c": 10.372, "beta": 133.64}, "sites": [["Ba", "4i", 0.4267, 0, 0.1461], ["Ti", "4i", 0.1182, 0, 0.5467], ["Ti", "4i", 0.1665, 0, 0.2333], ["O", "2a", 0, 0, 0], ["O", "4i", 0.0618, 0, 0.6602], ["O", "4i", 0.1194, 0, 0.35], ["O", "4i", 0.3045, 0, 0.7565], ["O", "4i", 0.3536, 0, 0.4359], ["F", "4i", 0.2154, 0, 0.0759]], "relaxed_in": "r²SCAN", "starting_structure": "a guess, made by putting other elements into another crystal's structure, and relaxing or resizing it with learned potentials"}, "values": {"host_band_gap_eV": 4.11, "stable_charges": null, "transition_levels": [{"charges": "+2/+1", "above_valence_band_eV": 0.99, "below_conduction_band_eV": 3.13}, {"charges": "+1/0", "above_valence_band_eV": 1.32, "below_conduction_band_eV": 2.8}, {"charges": "0/-1", "above_valence_band_eV": 1.44, "below_conduction_band_eV": 2.68}, {"charges": "-1/-4", "above_valence_band_eV": null, "below_conduction_band_eV": null}]}, "ground_state": {"method": "r²SCAN", "program": "our DFT code", "energy_above_hull_meV_per_atom": 2, "magnetic_order": "none"}, "notes_on_the_results": {"notes": ["Charges from +2 to −4 were calculated, in a supercell of 85 atoms whose images lie 10.4 Å apart. There, at one mean-value k-point, away from Γ, VASP relaxed 55 defect structures with PBEsol, and then, with r²SCAN, the best at each charge that the defect held. A relaxation stops, often at its first step in the second functional, once it is predicted to gain under 4 meV more in the first or 8 meV in the second, and that gain is counted. One that runs out of steps may have up to 50 meV left. The size correction (after Kumagai and Oba) uses a static permittivity of 23 to 61 by axis. Of two sites it is on the one that is lowest at a charge of −4, by 0.24 eV in PBEsol. Its other charges were started only there, and on another site its levels may differ.", "VASP then ran HSE06 on eight of the defect's structures and on the perfect cell, with the atoms held. Those are the states that were stable in r²SCAN or might become so, and the hybrid hasn't tested any other charge. The valence-band top is the perfect cell's highest level, moved by r²SCAN's step from its k-point to the true top, and the gap of 4.1 eV is HSE06's by our DFT code.", "The study in r²SCAN has these doubts. The closed shell at a charge of −2 came out unstable beside a stable open one, from whose structure it wasn't started. So a lower form or spin of it may have been missed, and its energy and levels aren't settled. That charge may be the lowest in mid-gap, so the energy there isn't settled. The hybrid ran only on its structures, so a level beside a charge of −2 isn't settled here either.", "As the Fermi level rises through the gap, the defect's charge seems to go from +2 to +1, then 0, then −1, then −4. (+2/+1) lies 0.99 eV above the valence-band top and 3.13 eV below the conduction-band bottom. (+1/0) lies 1.32 eV above the valence-band top and 2.80 eV below the conduction-band bottom. (0/−1) lies 1.44 eV above the valence-band top and 2.68 eV below the conduction-band bottom. (−1/−4) isn't settled, and came out 2.15 eV above the valence-band top and 1.96 eV below the conduction-band bottom. It takes more than one electron at once (negative U), and there the charge −2 lies 0.06 eV higher and −3 lies 0.33 eV higher.", "Counting from the valence-band top, the study from r²SCAN's energies, in the same gap, has (+2/+1) at 0.77 eV; (+1/0) at 1.15 eV; (0/−1) at 1.48 eV; (−1/−4) at 2.00 eV. Not all of that study's levels are settled.", "At a charge of −4, its 5 nearest O (at first 1.76 to 2.01 Å away) move about 0.2 Å outwards. At a charge of −1, with one unpaired electron and 94% of the atoms' spin on two O, one O atom nearby moves 1.5 Å, and then has 1 O at 1.33 Å. At a charge of 0, with two unpaired electrons and 92% of the atoms' spin on two O, one O atom nearby moves 1.4 Å, and then has 1 O at 1.25 Å. At a charge of +1, with one unpaired electron and 86% of the atoms' spin on two O, one O atom nearby moves 1.6 Å, into the empty site, and then has 2 O at 1.32 to 1.41 Å. At a charge of +2, one O atom nearby moves 1.9 Å, into the empty site, and then has 2 O at 1.36 to 1.48 Å, while one other O atom moves 1.5 Å, and 4 atoms have between them formed 3 O–O bonds of 1.36 to 1.48 Å.", "At a charge of 0, HSE06 leaves a force of 2.5 eV/Å, net of any in the perfect cell, on an atom, so that state might gain up to some tenths of an eV by relaxing.", "The charge 0 is stable by only 0.06 eV, which is within this method's error, so it may not be stable at all. In the study in r²SCAN, the last hole at a charge of +2 is bound hardly more deeply, if at all, than one that traps itself in the perfect crystal, which gains 0.68 eV with its self-interaction avoided. So it may belong or pass to the host, and that charge may not be stable. In such a compound of Ti, HSE06's gap may be too wide as well as too narrow, and the levels' depths err with it."], "on_the_method": {"known_error": "This sort of defect wasn't checked systematically, but donors' levels deeper than 0.1 eV were 0.3 eV from measured ones on average, and anion vacancies' 0.5 eV."}}, "run_times": {"this_property": ["Our DFT code, r²SCAN single point (17 atoms, 48 k-points): 12 s on 4 vCPUs (Intel Xeon).", "Our DFT code, HSE06 single point with band energies (17 atoms, 60 k-points, bands at 6 k-points): 3.1 min on 16 vCPUs (Intel Xeon).", "Our DFT code, r²SCAN single point with band energies (17 atoms, 81 k-points, bands at 4 k-points): 19 s on 4 vCPUs (AMD EPYC).", "Our DFT code, r²SCAN DFPT Γ-point phonons, permittivity and Born charges with their ground state (17 atoms, 48 k-points, further k-points of its own for the field's response): 38 s on 16 vCPUs (Intel Xeon).", "pydefect, finite-size charge corrections, 60 runs: 2 to 5 s each on 4 vCPUs, summing to 2.5 min.", "Its runs, timed or not, include those on the perfect crystal, and the semilocal search for the defect's structures."]}}